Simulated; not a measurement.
{"material": "amorphous Hf₀.₆Sc₀.₄O₁.₈ on monolayer WSe₂", "family": "amorphous insulators on monolayer channels", "design": {"channel": "WSe2", "host": "Hf", "guest": "Sc", "share": 0.4, "nitrogen": 0}, "what": "one periodic stack of amorphous Hf₀.₆Sc₀.₄O₁.₈ and monolayer WSe₂, with two interfaces", "formula": "Hf27Sc18W12H8O85Se24", "method": "A stack is periodic, with one perfect trigonal prismatic sheet of 12 formula units between the two faces of a film of the insulator. The film was melted and quenched alone by the learned potential PET-MAD, with every mass set to 25 u, and four hydrogens on each face, which extra anions balance (two H₂O in an oxide). Restraints kept it within 21 Å, the anions apart, and each hydrogen on an anion near its face. That potential, with D3's dispersion, laid the sheet on the film and set the stack's height. Then r²SCAN+rVV10 relaxed its atoms for up to about eight steps at Γ, and r²SCAN at one other k-point lined up the sheet and the film's middle by the potentials at their atoms. The insulator's edges are medians over 6 cells of the glass alone, which PET-MAD quenched and r²SCAN relaxed. They are from PBE0 with 1/ε∞ of exact exchange, in one snapshot of PET-MAD's zero-point and 300 K vibrations. The sheet is cut from the 2H crystal, as r²SCAN+rVV10 relaxes that. Its edges are the free sheet's in HSE06, each moved as spin–orbit coupling moves r²SCAN's. The code is our DFT code, but for the crystal, the spin–orbit shifts and the glass's ε∞, which are VASP's.", "check_against_measurements": {"summary": "This method failed its check, against 20 barriers for holes by photoemission on MoS₂ and WS₂ of one or more layers. A change of insulator was 1.31 eV off (root mean square), where 0.5 was allowed and predicting no change gives 1.28. The values were 1.0 eV off, and the worst, one each of TiO₂ and ZnO, 2.5 eV. Three changes of channel on silica were 0.95 eV off, against 0.57. Six conduction edges by internal photoemission were from 0.4 eV too low to 1.4 eV too high. These figures are from before hydrogen was tethered to the anions in the melt. The channel's gap, which the barrier for electrons subtracts, is unchecked, as are the density, the permittivity and the bonds.", "properties": {}}, "caveats": ["The barriers rest on the dipoles of the film's faces, which the potential and the assumed amount of hydrogen set, and the standard errors leave that out. The potential feels no long-range field, and nothing keeps a film unpolarised. So a stack's barriers are for the film's middle, between faces whose own can differ by 2 eV. An insulator that is grown on a sheet may meet it quite differently, and its screening of the sheet's gap isn't included.", "A stack has a gap if r²SCAN gives it over 0.3 eV at its one k-point. The others are averaged in, and the mean is unsound if they are the majority.", "By our own rule, a cell is partly crystallised if its cations' strongest Bragg peak is over half a perfect crystal's. Glassy ones have 0.15 to 0.4 of it, and some lie between.", "The hybrid's gaps of these glasses can miss those of real films by about 2 eV either way. Silica's is 9.9 eV against a measured 8.9 (Afanas'ev and Stesmans, 2000).", "The quick quench leaves defects in some films, such as molecules of water, or silicon with under four anions."], "this_stack": {"electron_barrier_ev": 1.866, "hole_barrier_ev": 2.445, "r2scan_gap_at_one_k_point_ev": 2.271}, "mean_of_all_stacks": {"electron_barrier_ev": 1.854, "hole_barrier_ev": 2.458, "percent_with_a_gap": 100.0}, "partly_crystallised": false, "strongest_bragg_peak_of_the_cations": 0.206, "closest_pair_across_without_hydrogen": {"atoms": "Se–O", "angstrom": 2.93}, "hydrogens_on_no_anion": 0, "quench_ps": 14.1, "structure_from_learned_potential": {"lattice_angstrom": [[11.424, 0.0, 0.0], [-5.712, 9.894, 0.0], [0.0, 0.0, 25.465]], "sites_fractional": [["W", 0.1826, 0.6622, 0.0713], ["Se", 0.8483, 0.3279, 0.0063], ["Se", 0.8519, 0.3288, 0.1358], ["W", 0.3489, 0.9958, 0.0725], ["Se", 0.0155, 0.6625, 0.0064], ["Se", 0.0155, 0.661, 0.1366], ["W", 0.1832, 0.1621, 0.0717], ["Se", 0.8481, 0.8289, 0.0075], ["Se", 0.8486, 0.8286, 0.137], ["W", 0.3497, 0.4957, 0.0713], ["Se", 0.0156, 0.1607, 0.0065], ["Se", 0.0163, 0.163, 0.1366], ["W", 0.515, 0.8283, 0.0727], ["Se", 0.1835, 0.4965, 0.0056], ["Se", 0.1831, 0.4955, 0.1359], ["W", 0.5153, 0.3287, 0.072], ["Se", 0.1828, 0.995, 0.0068], ["Se", 0.1817, 0.9957, 0.1374], ["W", 0.6807, 0.6616, 0.072], ["Se", 0.3494, 0.3283, 0.0062], ["Se", 0.3488, 0.3291, 0.1371], ["W", 0.8479, 0.9955, 0.0723], ["Se", 0.5159, 0.6633, 0.0065], ["Se", 0.5147, 0.661, 0.1376], ["W", 0.6816, 0.1613, 0.0723], ["Se", 0.3499, 0.8299, 0.0068], ["Se", 0.3476, 0.8281, 0.1376], ["W", 0.8492, 0.4954, 0.0714], ["Se", 0.5154, 0.1617, 0.0069], ["Se", 0.516, 0.1629, 0.1376], ["W", 0.0162, 0.8288, 0.0721], ["Se", 0.682, 0.4954, 0.0065], ["Se", 0.6827, 0.4958, 0.1367], ["W", 0.0175, 0.3293, 0.0707], ["Se", 0.6807, 0.9946, 0.0074], ["Se", 0.6821, 0.9955, 0.138], ["Hf", 0.5231, 0.4228, 0.4397], ["Hf", 0.2282, 0.6993, 0.5496], ["O", 0.2213, 0.1723, 0.7399], ["O", 0.7715, 0.0802, 0.3828], ["O", 0.615, 0.4815, 0.3578], ["O", 0.2366, 0.7683, 0.2707], ["Sc", 0.9214, 0.4999, 0.4846], ["O", 0.9202, 0.1812, 0.766], ["Hf", 0.9324, 0.7098, 0.613], ["Hf", 0.2009, 0.454, 0.3066], ["Sc", 0.1012, 0.0954, 0.5835], ["O", 0.6401, 0.8239, 0.4741], ["O", 0.8654, 0.3151, 0.4495], ["Hf", 0.0146, 0.8468, 0.8223], ["O", 0.3412, 0.5723, 0.5335], ["O", 0.7392, 0.6622, 0.5897], ["O", 0.7262, 0.5975, 0.7003], ["Sc", 0.4672, 0.7379, 0.6188], ["O", 0.2101, 0.0673, 0.5235], ["O", 0.4996, 0.9306, 0.6394], ["O", 0.7294, 0.0501, 0.6972], ["O", 0.9622, 0.9875, 0.8032], ["O", 0.2659, 0.434, 0.6872], ["O", 0.0139, 0.3058, 0.336], ["O", 0.0074, 0.8325, 0.8981], ["O", 0.0746, 0.1507, 0.6559], ["O", 0.3565, 0.7795, 0.7468], ["O", 0.2588, 0.3093, 0.302], ["O", 0.6121, 0.5831, 0.4965], ["Sc", 0.4406, 0.3205, 0.3197], ["O", 0.922, 0.992, 0.3073], ["O", 0.75, 0.3677, 0.2379], ["O", 0.0533, 0.4078, 0.5868], ["O", 0.8183, 0.0218, 0.8953], ["Sc", 0.8978, 0.8878, 0.3918], ["O", 0.9863, 0.6033, 0.4168], ["O", 0.4125, 0.7678, 0.4195], ["Hf", 0.738, 0.9606, 0.3054], ["O", 0.8376, 0.5034, 0.622], ["Sc", 0.6904, 0.4831, 0.5501], ["O", 0.2363, 0.8286, 0.3671], ["Sc", 0.647, 0.411, 0.6712], ["O", 0.7244, 0.446, 0.4398], ["Sc", 0.727, 0.7604, 0.7341], ["O", 0.0447, 0.6958, 0.7929], ["O", 0.4682, 0.2056, 0.8236], ["Hf", 0.1764, 0.3865, 0.5293], ["O", 0.7806, 0.1175, 0.5907], ["O", 0.3981, 0.6166, 0.3029], ["O", 0.9524, 0.562, 0.3071], ["O", 0.7703, 0.3337, 0.3477], ["O", 0.4714, 0.5565, 0.4046], ["O", 0.16, 0.9851, 0.4332], ["Hf", 0.129, 0.4791, 0.6657], ["Hf", 0.765, 0.2224, 0.7305], ["O", 0.2549, 0.311, 0.5862], ["O", 0.1194, 0.5475, 0.4955], ["Hf", 0.1817, 0.1715, 0.459], ["O", 0.8352, 0.7121, 0.7876], ["O", 0.2991, 0.1283, 0.6211], ["O", 0.6569, 0.7837, 0.272], ["Sc", 0.5428, 0.9037, 0.7269], ["O", 0.0288, 0.103, 0.3996], ["O", 0.7655, 0.4014, 0.74], ["O", 0.537, 0.3005, 0.4972], ["Hf", 0.076, 0.7799, 0.3086], ["O", 0.9551, 0.8919, 0.57], ["Hf", 0.8225, 0.5309, 0.3699], ["O", 0.4251, 0.8203, 0.545], ["Hf", 0.5745, 0.6405, 0.3282], ["Hf", 0.0785, 0.8639, 0.5041], ["Sc", 0.3114, 0.0316, 0.3827], ["O", 0.6605, 0.8515, 0.5773], ["O", 0.3418, 0.3414, 0.4893], ["O", 0.2952, 0.968, 0.6965], ["O", 0.0565, 0.1708, 0.5187], ["Sc", 0.0159, 0.0912, 0.7311], ["O", 0.7757, 0.3559, 0.5363], ["Sc", 0.3949, 0.2413, 0.5551], ["Sc", 0.1856, 0.6747, 0.4248], ["O", 0.4605, 0.16, 0.3116], ["O", 0.5377, 0.4896, 0.2693], ["O", 0.5303, 0.0929, 0.4063], ["O", 0.3642, 0.2448, 0.396], ["O", 0.6707, 0.2426, 0.654], ["O", 0.2623, 0.6512, 0.6247], ["O", 0.6655, 0.8716, 0.7833], ["O", 0.8727, 0.9128, 0.6954], ["Sc", 0.3563, 0.7619, 0.3325], ["O", 0.1657, 0.9925, 0.3258], ["O", 0.1368, 0.3391, 0.4466], ["O", 0.1984, 0.5773, 0.3604], ["O", 0.5349, 0.0914, 0.7325], ["O", 0.714, 0.1522, 0.8107], ["O", 0.904, 0.6488, 0.5235], ["Hf", 0.6016, 0.9361, 0.4222], ["O", 0.2104, 0.8046, 0.4843], ["Hf", 0.8102, 0.0332, 0.8189], ["O", 0.2089, 0.9436, 0.7921], ["Sc", 0.4639, 0.6496, 0.4703], ["Hf", 0.2833, 0.2729, 0.6686], ["O", 0.4956, 0.1081, 0.5708], ["O", 0.8996, 0.7367, 0.353], ["O", 0.5449, 0.934, 0.3329], ["Hf", 0.5878, 0.002, 0.5602], ["O", 0.0795, 0.5837, 0.7131], ["O", 0.9296, 0.3275, 0.6775], ["O", 0.6457, 0.0582, 0.486], ["Hf", 0.1954, 0.7877, 0.7351], ["Hf", 0.6172, 0.145, 0.3333], ["O", 0.0812, 0.4415, 0.25], ["O", 0.0073, 0.7521, 0.6862], ["O", 0.1196, 0.7825, 0.5784], ["O", 0.4568, 0.2646, 0.6985], ["Hf", 0.8913, 0.6009, 0.7391], ["Sc", 0.77, 0.9585, 0.6436], ["O", 0.697, 0.8249, 0.3718], ["Hf", 0.8948, 0.3669, 0.2805], ["Hf", 0.7562, 0.7782, 0.5269], ["Hf", 0.9591, 0.2439, 0.4086], ["O", 0.5435, 0.3838, 0.6019], ["Hf", 0.8413, 0.3128, 0.6061], ["Hf", 0.3624, 0.115, 0.7603], ["O", 0.5929, 0.7775, 0.6803], ["O", 0.7573, 0.1452, 0.2795], ["O", 0.0138, 0.8116, 0.2418], ["Hf", 0.456, 0.0909, 0.6511], ["Sc", 0.6644, 0.2415, 0.4688], ["O", 0.9019, 0.8491, 0.4676], ["Sc", 0.1052, 0.1248, 0.3244], ["H", 0.5025, 0.5032, 0.2369], ["H", 0.9521, 0.8457, 0.24], ["H", 0.74, 0.4457, 0.2332], ["H", 0.2377, 0.7527, 0.2335], ["H", 0.6289, 0.1414, 0.8228], ["H", 0.8842, 0.0735, 0.9217], ["H", 0.5387, 0.296, 0.8307], ["H", 0.9476, 0.8401, 0.9226]]}, "structure_after_r2scan": {"lattice_angstrom": [[11.424, 0.0, 0.0], [-5.712, 9.894, 0.0], [0.0, 0.0, 25.465]], "sites_fractional": [["W", 0.2025, 0.6451, 0.0815], ["Se", 0.8691, 0.3117, 0.017], ["Se", 0.8702, 0.3129, 0.148], ["W", 0.3689, 0.9792, 0.0817], ["Se", 0.0357, 0.6455, 0.016], ["Se", 0.0368, 0.6466, 0.1474], ["W", 0.2022, 0.1443, 0.0817], ["Se", 0.869, 0.8134, 0.0163], ["Se", 0.8669, 0.8115, 0.146], ["W", 0.37, 0.4788, 0.0805], ["Se", 0.0358, 0.146, 0.0164], ["Se", 0.0362, 0.1452, 0.1478], ["W", 0.5359, 0.8119, 0.0817], ["Se", 0.2018, 0.4783, 0.0156], ["Se", 0.2065, 0.4799, 0.1464], ["W", 0.5363, 0.3114, 0.0817], ["Se", 0.2024, 0.9785, 0.0158], ["Se", 0.2022, 0.9782, 0.1476], ["W", 0.7011, 0.6449, 0.0808], ["Se", 0.3694, 0.3103, 0.0158], ["Se", 0.3691, 0.3119, 0.1468], ["W", 0.8682, 0.9798, 0.0819], ["Se", 0.5358, 0.6464, 0.0151], ["Se", 0.5352, 0.6443, 0.1467], ["W", 0.7017, 0.1452, 0.0828], ["Se", 0.3693, 0.8124, 0.0162], ["Se", 0.3694, 0.8122, 0.1471], ["W", 0.87, 0.4796, 0.0821], ["Se", 0.5365, 0.1451, 0.0163], ["Se", 0.5342, 0.1446, 0.148], ["W", 0.0362, 0.8125, 0.0817], ["Se", 0.703, 0.478, 0.016], ["Se", 0.7026, 0.4803, 0.1468], ["W", 0.037, 0.3128, 0.0823], ["Se", 0.7014, 0.9796, 0.0166], ["Se", 0.7017, 0.9781, 0.1481], ["Hf", 0.5192, 0.4271, 0.4368], ["Hf", 0.2239, 0.7031, 0.5463], ["O", 0.2193, 0.1826, 0.7364], ["O", 0.7802, 0.0648, 0.3843], ["O", 0.6083, 0.4778, 0.3547], ["O", 0.2173, 0.7552, 0.2697], ["Sc", 0.917, 0.5049, 0.481], ["O", 0.9192, 0.19, 0.7629], ["Hf", 0.929, 0.7196, 0.6099], ["Hf", 0.1972, 0.457, 0.3051], ["Sc", 0.0977, 0.1043, 0.58], ["O", 0.6387, 0.8338, 0.4697], ["O", 0.8635, 0.315, 0.4492], ["Hf", 0.0121, 0.8549, 0.82], ["O", 0.3359, 0.5805, 0.5264], ["O", 0.7352, 0.6696, 0.585], ["O", 0.7258, 0.6091, 0.6963], ["Sc", 0.4654, 0.7498, 0.617], ["O", 0.2064, 0.0749, 0.521], ["O", 0.4985, 0.9417, 0.6374], ["O", 0.7257, 0.0607, 0.6944], ["O", 0.9592, 0.9952, 0.8001], ["O", 0.2644, 0.4444, 0.6833], ["O", 0.005, 0.3128, 0.3335], ["O", 0.0084, 0.8408, 0.8957], ["O", 0.0716, 0.1592, 0.6527], ["O", 0.353, 0.7895, 0.744], ["O", 0.2478, 0.3081, 0.3009], ["O", 0.609, 0.591, 0.4917], ["Sc", 0.4278, 0.3195, 0.3183], ["O", 0.9099, 0.9823, 0.3061], ["O", 0.6938, 0.3139, 0.2543], ["O", 0.0513, 0.4183, 0.583], ["O", 0.8193, 0.0375, 0.893], ["Sc", 0.8812, 0.8931, 0.3889], ["O", 0.9836, 0.6023, 0.4111], ["O", 0.4096, 0.7728, 0.415], ["Hf", 0.7269, 0.955, 0.3018], ["O", 0.8355, 0.5129, 0.6188], ["Sc", 0.688, 0.492, 0.5461], ["O", 0.2345, 0.8331, 0.3646], ["Sc", 0.6454, 0.4207, 0.6683], ["O", 0.7228, 0.453, 0.4379], ["Sc", 0.724, 0.7701, 0.732], ["O", 0.0425, 0.7046, 0.7898], ["O", 0.458, 0.2183, 0.8212], ["Hf", 0.173, 0.3927, 0.5242], ["O", 0.7758, 0.1268, 0.5875], ["O", 0.392, 0.6189, 0.2991], ["O", 0.9344, 0.5568, 0.3014], ["O", 0.7723, 0.3295, 0.3506], ["O", 0.463, 0.5551, 0.3993], ["O", 0.1639, 0.9915, 0.4314], ["Hf", 0.1261, 0.4877, 0.6621], ["Hf", 0.7642, 0.2327, 0.7277], ["O", 0.2502, 0.3184, 0.5823], ["O", 0.1135, 0.5508, 0.4916], ["Hf", 0.1828, 0.1777, 0.4545], ["O", 0.8338, 0.7226, 0.7846], ["O", 0.2957, 0.1381, 0.6183], ["O", 0.6486, 0.7806, 0.2667], ["Sc", 0.5406, 0.9151, 0.7256], ["O", 0.0329, 0.1082, 0.3944], ["O", 0.7651, 0.4123, 0.736], ["O", 0.5327, 0.3041, 0.4932], ["Hf", 0.0672, 0.7805, 0.3097], ["O", 0.9515, 0.8992, 0.5668], ["Hf", 0.815, 0.5293, 0.3668], ["O", 0.42, 0.8277, 0.5442], ["Hf", 0.5673, 0.6375, 0.3233], ["Hf", 0.0758, 0.8706, 0.5009], ["Sc", 0.3112, 0.0361, 0.3794], ["O", 0.6568, 0.8605, 0.5742], ["O", 0.3398, 0.3495, 0.4864], ["O", 0.2939, 0.9784, 0.6937], ["O", 0.0537, 0.1782, 0.5141], ["Sc", 0.014, 0.099, 0.7283], ["O", 0.7719, 0.3642, 0.5332], ["Sc", 0.3919, 0.2477, 0.5518], ["Sc", 0.183, 0.6782, 0.4222], ["O", 0.4403, 0.1565, 0.309], ["O", 0.5286, 0.4833, 0.2659], ["O", 0.5371, 0.1067, 0.3988], ["O", 0.3592, 0.2483, 0.3946], ["O", 0.6688, 0.2526, 0.6513], ["O", 0.2609, 0.6591, 0.6215], ["O", 0.6647, 0.884, 0.7809], ["O", 0.8688, 0.9217, 0.6923], ["Sc", 0.3523, 0.7658, 0.329], ["O", 0.1588, 0.9909, 0.3243], ["O", 0.135, 0.3429, 0.4412], ["O", 0.1958, 0.5813, 0.3581], ["O", 0.5323, 0.1022, 0.7309], ["O", 0.7139, 0.1624, 0.8078], ["O", 0.9009, 0.6564, 0.5189], ["Hf", 0.5959, 0.9462, 0.4183], ["O", 0.2062, 0.8082, 0.4813], ["Hf", 0.8109, 0.0445, 0.8165], ["O", 0.2043, 0.9536, 0.7884], ["Sc", 0.464, 0.6563, 0.4648], ["Hf", 0.28, 0.282, 0.6653], ["O", 0.491, 0.1169, 0.5686], ["O", 0.8914, 0.7375, 0.3534], ["O", 0.5422, 0.9443, 0.3286], ["Hf", 0.5825, 0.0103, 0.5579], ["O", 0.0771, 0.5947, 0.7086], ["O", 0.9278, 0.336, 0.6741], ["O", 0.6305, 0.0614, 0.4828], ["Hf", 0.1924, 0.7983, 0.732], ["Hf", 0.6116, 0.1572, 0.3219], ["O", 0.0784, 0.4512, 0.2492], ["O", 0.0058, 0.7637, 0.6829], ["O", 0.114, 0.7865, 0.5752], ["O", 0.4543, 0.2739, 0.6951], ["Hf", 0.89, 0.6116, 0.7358], ["Sc", 0.7662, 0.9684, 0.6411], ["O", 0.6802, 0.8151, 0.3663], ["Hf", 0.8917, 0.3651, 0.2801], ["Hf", 0.7534, 0.7884, 0.5233], ["Hf", 0.9538, 0.2438, 0.4062], ["O", 0.5415, 0.3918, 0.5982], ["Hf", 0.8386, 0.3224, 0.603], ["Hf", 0.3597, 0.1255, 0.7576], ["O", 0.5917, 0.7897, 0.6781], ["O", 0.762, 0.1445, 0.2782], ["O", 0.0033, 0.8164, 0.2441], ["Hf", 0.4538, 0.1019, 0.6485], ["Sc", 0.6616, 0.2472, 0.464], ["O", 0.9012, 0.8608, 0.4645], ["Sc", 0.0951, 0.1183, 0.3187], ["H", 0.4935, 0.496, 0.2332], ["H", 0.9363, 0.8439, 0.2474], ["H", 0.668, 0.3812, 0.2475], ["H", 0.1868, 0.6937, 0.2402], ["H", 0.6273, 0.1482, 0.8196], ["H", 0.88, 0.0855, 0.9212], ["H", 0.5271, 0.3004, 0.8363], ["H", 0.9469, 0.8339, 0.9228]]}, "definitions": "The barrier for holes is the channel's valence edge less the insulator's, and that for electrons is the insulator's conduction edge less the channel's. By our own rule, the glass's valence edge passes over one filled level for every 20 anions, which in oxides usually puts it 0.2 to 0.7 eV under the highest, and with nitrogen can put it further. Its conduction edge passes over up to as many empty levels that are spread over fewer than ten atoms.", "run_times": ["r²SCAN and HSE06 on the channel in our DFT code, 2 runs (3 to 12 atoms): 24 to 45 s each on 16 vCPUs (AMD EPYC, Intel Xeon).", "melt, quench and vibrations of the glass with PET-MAD, 6 runs (98 atoms): 1,134 to 1,281 s each on 4 vCPUs (Intel Xeon).", "r²SCAN relaxation of the glass in our DFT code, 6 runs (98 atoms): 154 to 332 s each on 16 vCPUs (AMD EPYC, Intel Xeon).", "levels of the glass in our DFT code, once with HSE06 and twice with dielectric-dependent PBE0, 6 runs (98 atoms): 350 to 711 s each on 16 vCPUs (AMD EPYC, Intel Xeon).", "melt and quench of the film with PET-MAD, 16 runs (138 atoms): 1,735 to 2,803 s each on 4 vCPUs (AMD EPYC).", "relaxation of the sheet on the film with PET-MAD and D3, 16 runs (174 atoms): 469 to 743 s each on 4 vCPUs (AMD EPYC).", "r²SCAN+rVV10 relaxation of the stack in our DFT code, 16 runs (174 atoms): 105 to 289 s each on 16 vCPUs (AMD EPYC, Intel Xeon)."]}